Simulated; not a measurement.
{"formula": "Mg3Si2", "space_group": "P4/mbm", "property": "orbital make-up of the electronic states", "method": {"name": "r²SCAN, with Löwdin's projections of the states", "program": "our DFT code", "known_error": "In our tests on 61 crystals, our DFT code and VASP agreed within 0.05 eV on a centre and 1 point on a share nine times in ten, but another choice of orbitals often changes a share by 10 to 60% of itself, and typically moves a centre by 0.1 eV, or by 0.3 for an early metal's d and 0.7 for a metal's p."}, "notes": ["Our DFT code projects the states on free atoms' orbitals, made orthogonal by Löwdin's method, and our own script averages over energy, so counts and shares are approximate.", "A shell's centre is the mean energy of the middle 80% of its filled states, over all its element's atoms, and its marks are the means around their 10% and 90% points. Its count includes its share of the bonds, so a formally empty shell has one too.", "Energies are from the Fermi level, and states are counted down to −17 eV. A shell may have gaps between its marks, so its centre is a mean and needn't be a level. Weight in a distant band can pull a mark far out, and the centre too.", "Densities of states are of both spins, and are converged to about 5%, except beside narrow peaks and in dips. Those at the Fermi level are averaged over about 0.1 eV, so beside a steep edge they take in its tail."], "caution": "Some of these results are doubtful; see the notes after them.", "structure": {"cell": {"a": 6.885, "c": 4.013}, "sites": [["Mg", "2a", 0, 0, 0], ["Mg", "4h", 0.1772, 0.6772, 0.5], ["Si", "4g", 0.3803, 0.8803, 0]], "relaxed_in": "r²SCAN", "starting_structure": "a calculated one from the Open Quantum Materials Database"}, "values": {"filled_shells": {"Si 3p": {"electrons_per_atom": 3.9, "centre_eV": -3.24, "lower_mark_eV": -6.6, "upper_mark_eV": -1.0}}, "states_at_the_fermi_level_per_eV_per_atom": 0.23, "mean_states_per_eV_per_atom_in_ranges_from_the_fermi_level": {"−1.5 to 0 eV": 0.29, "−0.3 to 0 eV": 0.24, "0 to 0.3 eV": 0.25, "0 to 1.5 eV": 0.32}, "shares_at_the_fermi_level_percent": {"Si 3p": 52, "the rest": 48}, "states_at_the_fermi_level_per_eV_per_atom_of_its_element": {"Si 3p": 0.3}}, "ground_state": {"method": "r²SCAN", "program": "our DFT code", "energy_above_hull_meV_per_atom": 125, "magnetic_order": "none"}, "notes_on_the_results": {"notes": ["Within 1.5 eV of the Fermi level the density of states, per eV and atom and averaged over about 0.1 eV, is highest (0.50) at +0.80 eV. It stays above half of that from +0.12 to +1.18 eV. Within 1.5 eV of the Fermi level it is lowest (0.22) at +1.30 eV.", "The rest of the states lies in shells that aren't named, such as most elements' outer s, or in no orbital, as between the atoms. At the Fermi level it is so large that the named shells are a poor description. Most metals' empty p shells aren't projected on, so their neighbours' counts and shares take in part of that weight."]}, "run_times": {"this_property": ["Our DFT code, r²SCAN single point with density of states (10 atoms, 225 k-points, 1,600-point k-mesh for the density of states): 10 s on 16 vCPUs (AMD EPYC)."]}}